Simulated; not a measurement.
{"material": "rutile TiO₂ with 1 W for Ti and 2 N for O in 8 formula units, in the lowest arrangement found, stress-free", "wanted": "its permittivity, soft modes and gap, as a capacitor's dielectric", "series": ["rutile TiO₂ with n times 1 W for Ti and 2 N for O, in the lowest arrangement found, stress-free: the share changes"], "method": "Plane-wave PAW DFT in VASP 6.6.1 (a patched build, r10), at 0 K and without spin, in a neutral periodic cell, Ti₇WO₁₄N₂. It has a cutoff of 600 eV, mostly the GW potentials, a correction for Pulay stress, and 16 k-points, moved a quarter of a step off Γ. The learned potential PET-MAD relaxed all 29 distinct arrangements of the added and missing atoms. It then searched for distortions from 203 shaken starts, and PBEsol relaxed its lowest 3 minima and went on from the lowest. The arrangements had two searches, of which the second and longer favoured symmetric ones, and replaced the first only if PBEsol put it 3 meV per formula unit lower. Each functional relaxed the atoms and the lattice itself, and went on downhill wherever a vibration at Γ was unstable, alone or with a strain, whose stiffness was taken from the learned potential. So only distortions with this cell's period were tried. Force constants are by central differences: along all 69 directions in PBEsol, and along the soft and polar ones (13 in r²SCAN+rVV10 and 16 in the LDA) in the others, with PBEsol's between the rest. Optical permittivities and Born charges are by perturbation theory, which VASP doesn't have for meta-GGAs. So each permittivity that is labelled r²SCAN+rVV10 has that functional's structure and forces, but PBEsol's optical part and Born charges on that structure. For fields of 1 MV/cm, the atoms are relaxed at fixed strain under the field's forces on their zero-field Born charges, with the symmetry that the field leaves. Gaps are on a finer mesh through Γ. A hybrid's is for the r²SCAN+rVV10 structure, as PBEsol's gap there plus the hybrid's change from it on a coarse mesh. The dielectric-dependent hybrid is PBE0 with its share of exact exchange set to 1 over PBEsol's mean optical permittivity there.", "definitions": "Permittivities are relative and at fixed strain, for one domain with classical ions at 0 K, and have no part from moving walls, hopping defects or carriers. a, b and c are the conventional axes of the ideal rutile structure, as this cell deforms them. Where it shears them, values along a, b and c are along the three perpendicular directions that lie nearest to them. A mean is a third of the trace. A numerical range is for every force constant being 0.1 eV/Å² stiffer or softer, and a permittivity is given as over a value where a direction that carries a dipole is too flat to resolve. The permittivity between two fields is the change in electric displacement over the change in field, each applied to the relaxed cell. An axis's soft mode is the lowest transverse vibration that gives at least a tenth of the ions' permittivity along it, or else the one that gives most. Where several give about a tenth, a slight change in the forces can change which that is. A negative frequency is an imaginary one. A polar distortion is one that allows a polarisation which the ions on their ideal sites wouldn't, and may be only a dopant's off-centring. Shifts are from the nearest ideal sites, less the anions' mean shift. Their polarisation has no part from the electrons, and includes that of the atoms that move around a dopant or vacancy, which isn't ferroelectricity. Space groups hold within 0.012 Å, and coordinations are Hoppe's effective ones. A cell's framework is the bonds of the cations on Ti's sites, up to 1.3 times each one's mean length. The cell counts as its phase while it keeps most of the ideal framework's bonds, gains few others, and keeps roughly its shape, so it may be tilted, distorted, or rebuilt around a dopant.", "known_errors": ["Against measurements, where the first method is judged by marks that were set beforehand. In these checks alone, a cell with any polar distortion counts as having a 1/ε of 0, since none of the measured crystals is ferroelectric.", "1/ε of rutile, anatase, SnO₂ and GeO₂ at room temperature, in r²SCAN+rVV10, PBEsol and the LDA: 7 values are off by a mean 27%, 31% and 21%, or with signs −23%, −31% and −19% (mark 20%). That misses.", "1/ε of rutile, titanates and BaZrO₃ under 50 K, in r²SCAN+rVV10, PBEsol and the LDA: 6 values are off by a mean 32%, 49% and 31%, or with signs −27%, −49% and −2.7% (mark 20%). That misses.", "1/ε between undoped oxides or their axes, in r²SCAN+rVV10, PBEsol and the LDA: 20 changes are off by 23%, 24% and 26% of their mean size (mark 50%); the sign is right in 20, 20 and 20 of 20 (mark 80%). That passes. Scored again afterwards, with each polar cell's own permittivity: 20 changes are off by 24%, 26% and 26% of their mean size; the sign is right in 20, 19 and 20 of 20.", "1/ε with doping or alloying, in rutile, perovskites and MgO, where Al in rutile has only a sign, in r²SCAN+rVV10, PBEsol and the LDA: 7 changes are off by 132%, 122% and 136% of their mean size (mark 50%); the sign is right in 8, 5 and 7 of 10 (mark 80%). That misses. Scored again afterwards, with each polar cell's own permittivity: 7 changes are off by 62%, 72% and 63% of their mean size; the sign is right in 8, 6 and 7 of 10.", "SrTiO₃'s permittivity between ±1 MV/cm at room temperature, from a fit that is probably extrapolated, and which of two directions in rutile a field lowers more, in r²SCAN+rVV10, PBEsol and the LDA: 1 value is off by 39%, 54% and 17%, or with signs 39%, 54% and 17% (mark 30%); the sign is right in 1, 1 and 1 of 1 (mark 100%). That misses.", "Undoped oxides' soft modes at room temperature, in r²SCAN+rVV10, PBEsol and the LDA: 11 values are off by a mean 17%, 27% and 15%, or with signs −14%, −27% and −9% (mark 15%). That misses.", "Undoped oxides' lattice constants at room temperature, in r²SCAN+rVV10, PBEsol and the LDA: 12 values are off by a mean 0.2%, 0.3% and 1.2%, or with signs −0.2%, −0.3% and −1.2% (mark 0.5%). That passes.", "Undoped oxides' optical permittivity, which for the first method is PBEsol's on its structure, in r²SCAN+rVV10, PBEsol and the LDA: 7 values are off by a mean 15%, 16% and 15%, or with signs 15%, 16% and 15% (mark 10%). That misses.", "Undoped oxides' gaps, mostly optical ones, in HSE06, the dielectric-dependent hybrid, r²SCAN+rVV10, PBEsol and the LDA: 18 values are off by a mean 8%, 6%, 29%, 42% and 40%, or with signs −2.6%, 3.0%, −29%, −42% and −40% (mark 10%); 11 changes are off by 38%, 20%, 38%, 48% and 43% of their mean size (mark 50%); the sign is right in 10, 11, 10, 9 and 10 of 11 (mark 80%). That passes.", "Undoped rutile TiO₂ is much too soft here. Its permittivity in r²SCAN+rVV10 is about 270 along a and 440 along c, against a measured 90 and 167 at room temperature, and 115 and 251 at 4 K (Samara and Peercy). So it probably turns polar too readily with strain or dopants. In PBEsol even the stress-free crystal distorts, by its vibration at (½, ½, ¼), which the real one doesn't.", "A ferroelectric cell's permittivity is that of one frozen domain. So a dopant or strain that makes it more polar can lower it here, and yet raise it at room temperature, by bringing the Curie point nearer. No such permittivity has a check against measurements.", "A finer k-mesh moved a soft mode's force constant by up to 0.1 eV/Å² in rutile, anatase and SrTiO₃, which is about 3% of a permittivity of 100, and 30% of one of 1,000. Equivalent axes can differ by as much. Four cases were repeated whole on finer meshes, which moved their gaps by under 1%.", "In the first 63 repeats in Quantum ESPRESSO, with other potentials, PBEsol's 1/ε differed by a median 3%. Soft crystals differed more: KTaO₃'s permittivity was about 330 here and 2,500 there, and BaO's 109 and 75.", "A doped cell is one arrangement, and not an average over them. So the arrangement, and the cell's shape, can decide the sign of a change, and of a trend with the share.", "The learned potential slightly favours polar forms. Of the first 135 cells that were searched again from another seed, two ended lower, by 1 and 4 meV per formula unit. "], "doubts": ["Some of these results are doubtful; see the notes after them."], "static_permittivity_along_a_b_c": {"r²SCAN+rVV10": [212, 212, 192], "PBEsol": [210, 210, 226], "LDA": [224, 224, 204]}, "mean_static_permittivity": {"r²SCAN+rVV10": 206, "PBEsol": 215, "LDA": 217}, "principal_static_permittivities": {"r²SCAN+rVV10": [145, 191, 281], "PBEsol": [167, 226, 253], "LDA": [154, 204, 294]}, "optical_permittivity_along_a_b_c": {"PBEsol on the r²SCAN+rVV10 structure": [8.03, 8.03, 9.23], "PBEsol": [7.94, 7.94, 9.17], "LDA": [8.25, 8.25, 9.44]}, "along c (the most polarisable axis in PBEsol)": {"static_permittivity's_numerical_range": {"r²SCAN+rVV10": [181, 205], "PBEsol": [210, 244], "LDA": [190, 222]}, "permittivity_between_fields_of_±1_MV_per_cm": {"r²SCAN+rVV10": 186, "PBEsol": 229, "LDA": 187}, "polarisation_gained_in_each_field_uC_per_cm2": {"r²SCAN+rVV10": [15.58, 17.15], "PBEsol": [17.03, 23.3], "LDA": [14.99, 17.99]}, "energy_stored_in_each_field_J_per_cm3": {"r²SCAN+rVV10": [7.67, 8.4], "PBEsol": [6.57, 11.89], "LDA": [6.48, 8.86]}}, "soft_mode_along_a_b_c_per_cm": {"r²SCAN+rVV10": [44, 44, 61], "PBEsol": [44, 44, 60], "LDA": [48, 48, 43]}, "its_share_of_the_ions'_permittivity": {"r²SCAN+rVV10": [0.41, 0.41, 0.22], "PBEsol": [0.37, 0.37, 0.31], "LDA": [0.33, 0.33, 0.16]}, "the_cell's_lowest_and_highest_optical_vibration_per_cm": {"PBEsol": [36, 1008]}, "gap_eV": {"r²SCAN+rVV10": 2.08, "PBEsol": 1.77, "LDA": 1.69, "HSE06": 3.12, "dielectric-dependent hybrid": 2.75}, "dielectric-dependent_hybrid's_share_of_exact_exchange": 0.119, "space_group": {"r²SCAN+rVV10": "Cm, with a polar distortion", "PBEsol": "Cm, with a polar distortion", "LDA": "Cm, with a polar distortion"}, "a_b_c_A": {"r²SCAN+rVV10": [4.62, 4.62, 2.968], "PBEsol": [4.629, 4.629, 2.957], "LDA": [4.586, 4.586, 2.936]}, "angles_deg": {"r²SCAN+rVV10": [90.1, 89.9, 90.7], "PBEsol": [90.0, 90.0, 90.7], "LDA": [90.0, 90.0, 90.6]}, "volume_per_formula_unit_A3": {"r²SCAN+rVV10": 31.67, "PBEsol": 31.68, "LDA": 30.87}, "mean_polar_shift_of_Ti_along_a_b_c_A": {"r²SCAN+rVV10": [-0.019, 0.019, 0.063], "PBEsol": [-0.024, 0.024, 0.076], "LDA": [-0.014, 0.014, 0.055]}, "polarisation_of_the_ions'_shifts_by_formal_charges_uC_per_cm2": {"r²SCAN+rVV10": 19.3, "PBEsol": 21.6, "LDA": 17.5}, "what_explains_them_in_r²SCAN+rVV10": {"by_element": {"Ti": {"mean_bond_A": 1.959, "shortest_bond_A": 1.861, "coordination": 5.8, "largest_shift_A": 0.12, "mean_PBEsol_born_charge_along_a_b_c_e": [6.25, 6.25, 7.52]}, "W": {"mean_bond_A": 1.91, "shortest_bond_A": 1.785, "coordination": 4.9, "largest_shift_A": 0.22, "mean_PBEsol_born_charge_along_a_b_c_e": [6.98, 6.98, 7.24]}, "O": {"largest_shift_A": 0.05, "mean_PBEsol_born_charge_along_a_b_c_e": [-3.1, -3.1, -3.78]}, "N": {"largest_shift_A": 0.03, "mean_PBEsol_born_charge_along_a_b_c_e": [-3.7, -3.7, -3.48]}}, "framework's_bonds": {"ideal": 48, "lost": 0, "new": 0}, "valence_edge": {"over_the_mean_potential_at_the_oxygen_cores_eV": 123.01, "elements'_shares": {"O": 0.76, "N": 0.15, "Ti": 0.05}}, "conduction_edge": {"over_the_mean_potential_at_the_oxygen_cores_eV": 125.08, "elements'_shares": {"Ti": 0.87, "W": 0.08}}}, "changes": {"from": "rutile TiO₂, stress-free", "1000 over the mean static permittivity": {"r²SCAN+rVV10": 1.8, "PBEsol": 2.5, "LDA": 0.5, "methods_agree_on_the_sign": "yes"}, "the permittivity between fields of ±1 MV/cm along the most polarisable axis": {"r²SCAN+rVV10": -118.0, "PBEsol": -186.0, "LDA": -85.0, "methods_agree_on_the_sign": "yes"}, "the gap, in eV": {"r²SCAN+rVV10": -0.13, "PBEsol": -0.1, "LDA": -0.15, "HSE06": -0.28, "dielectric-dependent hybrid": -0.25, "methods_agree_on_the_sign": "yes"}}, "r²SCAN+rVV10_structure": {"cell_A": [[4.592, 4.592, 0.0], [4.648, -4.648, 0.005], [-4.623, 0.031, -5.938]], "fractional_positions": {"Ti": "0.3702 0.8613 0.7404; 0.1222 0.6337 0.2445; 0.8735 0.3799 0.7470; 0.2460 0.2505 0.4919; 0.6266 0.1116 0.2532; 0.7445 0.7362 0.4890; 0.4960 0.4825 0.9920", "W": "0.9847 0.9960 0.9694", "O": "0.3765 0.1794 0.7530; 0.3773 0.5735 0.7547; 0.0576 0.7492 0.5032; 0.4456 0.7492 0.5032; 0.1279 0.3231 0.2559; 0.1305 0.9326 0.2610; 0.1985 0.5039 0.0050; 0.5554 0.2540 0.5020; 0.9466 0.2540 0.5020; 0.6237 0.4278 0.2474; 0.3076 0.0050 0.0071; 0.6995 0.0050 0.0071; 0.6262 0.8236 0.2524; 0.8065 0.5039 0.0050", "N": "0.8767 0.0766 0.7533; 0.8801 0.6875 0.7601"}}, "notes_on_the_results": {"doubts": ["In r²SCAN+rVV10, PBEsol and the LDA the cell is polar, so its permittivity may be a frozen ferroelectric's, and far from that at room temperature."]}, "run_times": ["a search with the learned potential PET-MAD, 3 runs (24 atoms): 91 to 104 s each on 16 vCPUs (AMD EPYC).", "a search with the learned potential PET-MAD, 3 runs (24 atoms): 117 to 164 s each on 32 vCPUs (AMD EPYC, Intel Xeon).", "PBEsol relaxation in VASP, 14 runs (24 atoms): 70 to 718 s each on 16 vCPUs (AMD EPYC, Intel Xeon).", "PBEsol forces on displaced atoms in VASP, 12 runs (24 atoms): 578 to 1,234 s each on 16 vCPUs (AMD EPYC, Intel Xeon).", "r²SCAN+rVV10 relaxation in VASP, 3 runs (24 atoms): 336 to 1,179 s each on 16 vCPUs (AMD EPYC).", "PBEsol permittivity and Born charges by perturbation theory in VASP, 3 runs (24 atoms): 565 to 1,324 s each on 16 vCPUs (AMD EPYC, Intel Xeon).", "r²SCAN+rVV10 forces on displaced atoms in VASP, 8 runs (24 atoms): 670 to 1,191 s each on 16 vCPUs (AMD EPYC, Intel Xeon).", "r²SCAN+rVV10 relaxation under constant forces in VASP, 5 runs (24 atoms): 837 to 1,559 s each on 16 vCPUs (AMD EPYC, Intel Xeon).", "r²SCAN+rVV10 levels on a fine mesh in VASP (24 atoms): 582 s on 16 vCPUs (AMD EPYC).", "PBEsol relaxation under constant forces in VASP, 2 runs (24 atoms): 687 to 1,190 s each on 16 vCPUs (AMD EPYC).", "PBEsol levels on a fine mesh in VASP, 4 runs (24 atoms): 301 to 583 s each on 16 vCPUs (AMD EPYC).", "LDA relaxation in VASP, 3 runs (24 atoms): 79 to 477 s each on 16 vCPUs (AMD EPYC).", "LDA forces on displaced atoms in VASP, 5 runs (24 atoms): 163 to 819 s each on 16 vCPUs (AMD EPYC, Intel Xeon).", "LDA permittivity and Born charges by perturbation theory in VASP (24 atoms): 795 s on 16 vCPUs (Intel Xeon).", "LDA relaxation under constant forces in VASP, 2 runs (24 atoms): 484 to 730 s each on 16 vCPUs (AMD EPYC, Intel Xeon).", "LDA levels on a fine mesh in VASP (24 atoms): 306 s on 16 vCPUs (AMD EPYC).", "HSE06 single point in VASP, 3 runs (24 atoms): 882 to 996 s each on 32 vCPUs (AMD EPYC, Intel Xeon).", "dielectric-dependent hybrid single point in VASP (24 atoms): 423 s on 32 vCPUs (Intel Xeon)."]}